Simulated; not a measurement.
{"series": "S on C in 4H-SiC", "what_changes": "the dopant's concentration, and with it the shape of its ordered array", "about": "These values are gathered from the members' own records, and the series may have further members that aren't given here. A pair of members is compared in the methods that have both. The methods disagree on it if two put it in opposite orders, each by more than any stated margin, and it's otherwise too close to tell if one is within that margin. Signs are counted likewise. A percentage is null where the mean size is within the margin. Agreement between methods doesn't show that they're right.", "quantities": [{"quantity": "free electrons for each dopant, with holes negative", "methods_and_checks": ["Plane-wave PAW calculations in VASP 6.6.1 (our patched build) of ordered supercells with the undoped lattice, on r²SCAN's structures (with rVV10 in a layered host), with no spin–orbit coupling. Our own script unfolds their bands onto the host's."], "members": [{"member": "1.56% of the C sites (7.6×10²⁰ cm⁻³)", "note": "It takes the site C 2b, beside 4 Si (hexagonal). It lowers its site's symmetry to the point group m. Another site or form lies close, and the other methods might prefer it. In r²SCAN and TASK a band edge isn't well defined. In HSE06 and LAK other states lie between the host's edges, so the cell's own gap is narrower.", "HSE06": 0.0, "r²SCAN": 0.0, "TASK": 0.0, "LAK": 0.0}, {"member": "2.78% of the C sites (1.3×10²¹ cm⁻³)", "note": "It takes the site C 2b, beside 4 Si (hexagonal). It lowers its site's symmetry to the point group m. Another site or form lies close, and the other methods might prefer it. In HSE06, r²SCAN, TASK and LAK a band edge isn't well defined.", "HSE06": 0.0, "r²SCAN": 0.0, "TASK": 0.0, "LAK": 0.0}, {"member": "6.25% of the C sites (3.0×10²¹ cm⁻³)", "note": "It takes the site C 2b, beside 4 Si (hexagonal). The dopant's neighbours lie only 2.40 Å from the next dopant's, so this structure and its levels may be peculiar to this array. Another site or form lies close, and the other methods might prefer it. In HSE06, r²SCAN, TASK and LAK a band edge isn't well defined.", "HSE06": 0.0, "r²SCAN": 0.0, "TASK": 0.0, "LAK": 0.0}], "agreement": {"margin": 0.15, "all methods": {"on_each_member's_sign": {"agree": 0, "disagree": 0, "too_close_to_tell": 3}, "on_each_pair's_order": {"agree": 0, "disagree": 0, "too_close_to_tell": 3}}, "r²SCAN against HSE06": {"on_each_member's_sign": {"agree": 0, "disagree": 0, "too_close_to_tell": 3}, "on_each_pair's_order": {"agree": 0, "disagree": 0, "too_close_to_tell": 3}, "mean_difference": 0.0, "mean_absolute_difference_as_percent_of_the_mean_size": null, "mean_absolute_difference_in_changes_between_members_as_percent_of_their_mean_size": null}, "TASK against HSE06": {"on_each_member's_sign": {"agree": 0, "disagree": 0, "too_close_to_tell": 3}, "on_each_pair's_order": {"agree": 0, "disagree": 0, "too_close_to_tell": 3}, "mean_difference": 0.0, "mean_absolute_difference_as_percent_of_the_mean_size": null, "mean_absolute_difference_in_changes_between_members_as_percent_of_their_mean_size": null}, "LAK against HSE06": {"on_each_member's_sign": {"agree": 0, "disagree": 0, "too_close_to_tell": 3}, "on_each_pair's_order": {"agree": 0, "disagree": 0, "too_close_to_tell": 3}, "mean_difference": 0.0, "mean_absolute_difference_as_percent_of_the_mean_size": null, "mean_absolute_difference_in_changes_between_members_as_percent_of_their_mean_size": null}}}, {"quantity": "the gap between the cell's own filled and empty bands, at the undoped lattice, in eV", "methods_and_checks": ["Plane-wave PAW calculations in VASP 6.6.1 (our patched build) of ordered supercells with the undoped lattice, on r²SCAN's structures (with rVV10 in a layered host), with no spin–orbit coupling. Our own script unfolds their bands onto the host's. It's over the k-points that were run, and counts the dopant's own bands. It's negative where they overlap, and isn't given where the carriers are clearly free or a band is partly filled."], "members": [{"member": "1.56% of the C sites (7.6×10²⁰ cm⁻³)", "note": "It takes the site C 2b, beside 4 Si (hexagonal). It lowers its site's symmetry to the point group m. Another site or form lies close, and the other methods might prefer it. In r²SCAN and TASK a band edge isn't well defined. In HSE06 and LAK other states lie between the host's edges, so the cell's own gap is narrower.", "HSE06": 0.657, "r²SCAN": 0.371, "TASK": 0.571, "LAK": 0.601}, {"member": "2.78% of the C sites (1.3×10²¹ cm⁻³)", "note": "It takes the site C 2b, beside 4 Si (hexagonal). It lowers its site's symmetry to the point group m. Another site or form lies close, and the other methods might prefer it. In HSE06, r²SCAN, TASK and LAK a band edge isn't well defined.", "HSE06": 0.7, "r²SCAN": 0.318, "TASK": 0.537, "LAK": 0.563}, {"member": "6.25% of the C sites (3.0×10²¹ cm⁻³)", "note": "It takes the site C 2b, beside 4 Si (hexagonal). The dopant's neighbours lie only 2.40 Å from the next dopant's, so this structure and its levels may be peculiar to this array. Another site or form lies close, and the other methods might prefer it. In HSE06, r²SCAN, TASK and LAK a band edge isn't well defined.", "HSE06": 0.897, "r²SCAN": 0.532, "TASK": 0.811, "LAK": 0.847}], "agreement": {"margin": 0.01, "all methods": {"on_each_member's_sign": {"agree": 3, "disagree": 0}, "on_each_pair's_order": {"agree": 2, "disagree": 1}}, "r²SCAN against HSE06": {"on_each_member's_sign": {"agree": 3, "disagree": 0}, "on_each_pair's_order": {"agree": 2, "disagree": 1}, "mean_difference": -0.344, "mean_absolute_difference_as_percent_of_the_mean_size": 45.8, "mean_absolute_difference_in_changes_between_members_as_percent_of_their_mean_size": 40.0}, "TASK against HSE06": {"on_each_member's_sign": {"agree": 3, "disagree": 0}, "on_each_pair's_order": {"agree": 2, "disagree": 1}, "mean_difference": -0.112, "mean_absolute_difference_as_percent_of_the_mean_size": 14.9, "mean_absolute_difference_in_changes_between_members_as_percent_of_their_mean_size": 32.1}, "LAK against HSE06": {"on_each_member's_sign": {"agree": 3, "disagree": 0}, "on_each_pair's_order": {"agree": 2, "disagree": 1}, "mean_difference": -0.081, "mean_absolute_difference_as_percent_of_the_mean_size": 10.8, "mean_absolute_difference_in_changes_between_members_as_percent_of_their_mean_size": 36.2}}}, {"quantity": "the lattice's mean linear strain over the dopants' density, in Å³", "methods_and_checks": ["r²SCAN in VASP 6.6.1 (our patched build): the stress of an ordered supercell, relaxed at the undoped lattice, over the host's stiffness. Against measured lattices, for 17 dopants in Si, Ge, diamond, GaAs, GaSb and two oxides, the median error in the strain over the dopants' density was 0.25 Å³, or 9%, with every sign right, which passed our check. In those oxides, Nb's in SrTiO₃ was 1% too large, and Sn's in In₂O₃ 37% too small. It has no layered host."], "members": [{"member": "1.56% of the C sites (7.6×10²⁰ cm⁻³)", "note": "It takes the site C 2b, beside 4 Si (hexagonal). It lowers its site's symmetry to the point group m. Another site or form lies close, and the other methods might prefer it. In r²SCAN and TASK a band edge isn't well defined. In HSE06 and LAK other states lie between the host's edges, so the cell's own gap is narrower.", "r²SCAN": 3.75}, {"member": "2.78% of the C sites (1.3×10²¹ cm⁻³)", "note": "It takes the site C 2b, beside 4 Si (hexagonal). It lowers its site's symmetry to the point group m. Another site or form lies close, and the other methods might prefer it. In HSE06, r²SCAN, TASK and LAK a band edge isn't well defined.", "r²SCAN": 3.68}, {"member": "6.25% of the C sites (3.0×10²¹ cm⁻³)", "note": "It takes the site C 2b, beside 4 Si (hexagonal). The dopant's neighbours lie only 2.40 Å from the next dopant's, so this structure and its levels may be peculiar to this array. Another site or form lies close, and the other methods might prefer it. In HSE06, r²SCAN, TASK and LAK a band edge isn't well defined.", "r²SCAN": 3.68}]}]}